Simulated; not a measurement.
{"formula": "La2(SO4)3", "space_group": "C2/c", "property": "surface energy and band edges", "of": {"face": "(1 0 0)", "termination": "half a plane of O, with S at 1.40 Å beneath it as cut"}, "method": {"name": "r²SCAN on a slab, with HSE06 for the band edges that are marked so", "program": "dft", "known_error": "In our tests on ten faces, ionisation energies were on average 0.4 eV off in HSE06 and 0.8 in r²SCAN, and up to 1.1 and 1.7 too low (MgO), and seven faces' affinities 0.3 and 0.4 eV off on average, and up to 0.9 and 1.2; the surface energy is untested."}, "notes": ["The band edges are the crystal's own, and leave out the face's states in the gap.", "The cut leaves half of one plane on each side, and a face that ends in a whole plane can have very different values.", "The cut breaks 8.3 La–O (2.47 Å) bonds per nm², for the two new faces together.", "The slab is bare and stoichiometric. A learned potential (PET-OMat) chose its cut and starting positions, from which r²SCAN relaxed it, with its middle held. A reconstruction may have been missed.", "The remaining notes are on the crystal's structure and ground state.", "The gap in r²SCAN is typically 20 to 30% too narrow, by our tests."], "caution": "The crystal's structure or ground state is in some doubt; see the notes after the results.", "values": {"surface_energy_J_per_m2": 0.56, "ionisation_energy_eV": 9.38, "electron_affinity_eV": 4.24, "ionisation_energy_hse06_eV": 10.27, "electron_affinity_hse06_eV": 2.85, "gap_at_face_eV": 4.46, "filled_surface_states_above_valence_top_eV": 0.57, "empty_surface_states_below_conduction_bottom_eV": 0.11, "tensile_surface_stress_averaged_over_directions_N_per_m": 2.1, "outer_atoms_move_out_from_slab_middle_A": {"O": 0.02}}, "structure": {"cell": {"a": 21.869, "b": 6.804, "c": 7.08, "beta": 107.32}, "sites": [["La", "8f", 0.1316, 0.1497, 0.1309], ["S", "4e", 0, 0.1637, 0.25], ["S", "8f", 0.1837, 0.3131, 0.6792], ["O", "8f", 0.0218, 0.2818, 0.1092], ["O", "8f", 0.0554, 0.0353, 0.3526], ["O", "8f", 0.1482, 0.4978, 0.6266], ["O", "8f", 0.1532, 0.1897, 0.8024], ["O", "8f", 0.1776, 0.193, 0.4997], ["O", "8f", 0.2494, 0.1505, 0.2117]], "relaxed_in": "r²SCAN", "starting_structure": "a guess, made by putting other elements into another crystal's structure, and relaxing or resizing it with learned potentials", "slab": {"atoms": 68, "thickness_A": 20.9, "surface_cell": {"a": 6.8, "b": 7.08, "gamma": 90.0}}}, "ground_state": {"method": "r²SCAN", "program": "dft", "energy_above_hull_meV_per_atom": 0, "magnetic_order": "none"}, "notes_on_the_results": {"notes": ["The remaining notes are on the crystal's structure and ground state.", "Learned potentials relaxed some other structures of this formula and put them higher, and DFT didn't calculate them, so one may still be lower."]}, "run_times": {"this_property": ["The learned potential PET-OMat, first guess at the structure, which DFT may not use (34 atoms): 12 s on 4 vCPUs (AMD EPYC).", "The learned potential PET-OMat, screening and relaxations of candidate slabs, 4 runs: from 2.3 min (at most 128 atoms, 1 face) to 19 min (at most 128 atoms, 13 faces) on 16 vCPUs (AMD EPYC), summing to 31 min.", "r²SCAN relaxation in a fixed cell, 6 runs (cell with vacuum): from 17 s (34 atoms, 9 k-points, 5 steps) to 1.9 min (102 atoms, 6 k-points, 7 steps) on 16 vCPUs, summing to 5.9 min.", "r²SCAN single point, 7 runs (cell with vacuum): from 10 s (68 atoms, 6 k-points) to 48 s (102 atoms, 6 k-points) on 16 vCPUs, summing to 3.1 min.", "r²SCAN single point, 5 runs (34 atoms): from 24 s (3×3×3 k-mesh) to 36 s (9 k-points, cell with vacuum) on 4 vCPUs (Intel Xeon), summing to 2.5 min.", "r²SCAN single point with band energies, 3 runs (cell with vacuum): from 54 s (68 atoms, 9 k-points, bands at 16 k-points) to 2.0 min (102 atoms, 6 k-points, bands at 17 k-points) on 16 vCPUs (Intel Xeon), summing to 4.5 min.", "r²SCAN single point with band energies (34 atoms, 15 k-points, bands at 1 k-point): 22 s on 4 vCPUs (Intel Xeon).", "HSE06 single point with band energies (34 atoms, 15 k-points, bands at 2 k-points): 13 s on 16 vCPUs (AMD EPYC).", "HSE06 single point with band energies (34 atoms, 15 k-points, bands at 1 k-point): 28 s on 16 vCPUs (AMD EPYC).", "HSE06 single point, 3 runs (4 k-points, cell with vacuum): from 27 s (34 atoms) to 2.4 min (68 atoms) on 16 vCPUs (Intel Xeon), summing to 4.7 min.", "Together these used 14 vCPU-hours.", "These runs were for 3 cuts of its faces together."]}}